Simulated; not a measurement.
{"fragment": "SiIN(C(CH3)(NCH(CH3)2))(CH(CH3)2)", "formula": "SiC8H17N2I", "face": "CoSi₂(110)", "about": "Part of a network of reactions for the thermal atomic layer deposition of CoSi2 on itself. The slab was cut from the crystal at rev-vdW-DF2's lattice (a = 5.349 Å), and is 7.6 Å thick, with its lowest 60% of atoms held and Co and Si outermost. In rev-vdW-DF2 its surface energy is 16% above that of the lowest face that was tried, (111), at chemical potentials midway between those of the film's equilibria with its two neighbouring solids. In rev-vdW-DF2's tests of this slab with Cl, CO and an adatom, a finer k-mesh than the energies' moved an energy of adsorption by up to 0.03 eV (1.8%), a wider cell (where the site was the same) by 0.02 eV (1.3%), and more held layers by 0.03 eV (1.8%), where the percentages are of those energies' mean size.", "method": "Plane-wave PAW DFT. rev-vdW-DF2 made the structures and vibrations, from starts that learned potentials proposed, and r²SCAN+rVV10, optB88-vdW and RPBE are single points on those structures. optB88-vdW is close kin to rev-vdW-DF2, so their agreement shows little, and RPBE has no dispersion, so it binds large fragments too weakly. A star marks what is adsorbed. Each fragment is alone in its cell on a clean face, where a film that grows is crowded and rough. Energies are electronic, with no zero-point energy unless they say so. The slab is Co40Si80, with its lowest 72 atoms held, in a cell of 1.62 nm² by 27.5 Å, with a dipole correction. Its k-mesh is 2×2 shifted for structures and 2×2 shifted for energies, which are extrapolated from a Gaussian smearing of 0.2 eV. Each energy had a search for lower electronic states. rev-vdW-DF2's also tested for a magnet, and the other methods have spin only where it found one. Free molecules and solids were relaxed in rev-vdW-DF2 too, in cells and meshes of their own, and each method has one cutoff for them and the slab. Atoms count as bonded within 1.22 times the sum of their covalent radii plus 0.1 Å, and hollows of different stacking aren't told apart. Wavenumbers are with the slab held still, so by the reduced mass the stretch of a bond to one of its atoms is too low, by up to about half where that atom is much the lighter.", "search": "The learned potential PET-MAD relaxed 112 starts, which were made by docking it at random sites. It then tried 96 changes to the lowest. Another learned potential relaxed 144 more starts. DFT relaxed 4 of the proposed structures.", "known_errors": ["Against 9 binding energies of H, O and small molecules on Ru, Rh and Ir, derived from measurements, the mean absolute error was 0.33 eV (29% of the mean size) in rev-vdW-DF2, 0.49 (43%) in r²SCAN+rVV10, 0.33 (29%) in optB88-vdW and 0.29 (25%) in RPBE. In rev-vdW-DF2, all of them were too strong. RPBE's error is mostly that of NH₃ and two alkanes, which it binds too weakly or not at all. In rev-vdW-DF2, 7 differences between them of over 0.2 eV (0.61 on average) were 25% off, and 100% had the right sign. So rev-vdW-DF2 missed our pass mark (0.2 eV and 25%, with differences under 50% off and 85% right in sign). Trends between faces are barely tested. No measured case had a halogen, a precursor or a large ligand, or was on Mo or a compound.", "A random 75 early fragments were searched again, about three times as hard and from another seed. In rev-vdW-DF2 that found a state over 0.1 eV lower (3% of a mean formation energy) in 6 of them, by at most 0.8 eV. The larger ones among them had had about 50 to 65 starts on PET-MAD, where later ones have 112."], "first_starts_that_became_something_else_on_PET-MAD": {"[CH3][CH]([CH3])[N]1[C]2([CH3])[N]([CH]([CH3])[CH3])[Si]12[I]*": 14, "SiN(C(CH3)(NCH(CH3)2))(CH(CH3)2)* + I*": 13, "[CH3][CH]([CH3])[N]1[Si]2[N]([CH]([CH3])[CH3])[C]12[CH3]* + I*": 2, "cyclo[C(CH3)N(CH(CH3)2)SiIN(CH(CH3)2)]*": 2, "others": 3}, "formation_energy_eV": {"reaction": "8 CH4(g) + 2 NH3(g) + SiH4(g) + HI(g) → SiIN(C(CH3)(NCH(CH3)2))(CH(CH3)2)* + 13 H2(g)", "rev-vdW-DF2": 3.97, "r²SCAN+rVV10": 4.61, "optB88-vdW": 3.8, "RPBE": 7.97, "range": "4.17 eV, 82% of their mean size (0.81 eV without RPBE)", "signs": "agree"}, "in_rev-vdW-DF2": {"bonded": "N to 1 Si; Si to 1 Co and 2 Si", "bonds_to_the_slab_Å": {"N6–Si(s)": [1.94], "Si18–Co(s)": [2.18], "Si18–Si(s)": [2.33, 2.87]}, "own_bonds_Å": {"C1–C5": 1.5, "C5–N6": 1.34, "N6–C7": 1.5, "C7–C9": 1.53, "C7–C13": 1.53, "C5–N17": 1.35, "N17–Si18": 1.83, "Si18–I19": 2.53, "N17–C20": 1.5, "C20–C22": 1.53, "C20–C26": 1.53}, "bader_charge_e": -0.25, "bader_charges_e": {"C1": 0.02, "C5": 1.01, "N6": -1.34, "C7": 0.3, "C9": 0.01, "C13": 0.02, "N17": -1.4, "Si18": 1.07, "I19": -0.47, "C20": 0.3, "C22": 0.02, "C26": 0.01}, "work_function_eV": {"clean": 5.1, "with_it": 4.03}, "d_band_centre_of_the_bonded_atoms_when_clean_eV": -1.15, "largest_move_of_a_slab_atom_Å": 0.42, "poses_and_their_eV_above_it_on_the_structures_mesh": [["C to 1 Si; N to 1 Si; Si to 1 Co and 1 Si; I to 1 Co", -0.01], ["N to 1 Si; Si to 1 Co and 2 Si", 0.0], ["N to 1 Si; Si to 1 Co and 1 Si; I to 1 Co", 0.05], ["C to 1 Si; N to 1 Si; Si to 1 Co and 1 Si", 0.15]], "structure_Å": "C1 0.00 0.00 4.20; H2 -0.89 -0.01 4.84; H3 0.83 0.37 4.80; H4 0.20 -1.04 3.89; C5 -0.25 0.85 2.99; N6 -1.31 0.62 2.21; C7 -2.56 0.03 2.78; H8 -3.24 0.01 1.88; C9 -2.50 -1.42 3.25; H10 -1.80 -2.01 2.64; H11 -2.22 -1.52 4.31; H12 -3.50 -1.87 3.12; C13 -3.23 0.99 3.76; H14 -3.37 1.98 3.30; H15 -4.22 0.59 4.04; H16 -2.65 1.12 4.68; N17 0.60 1.85 2.66; Si18 -0.14 3.26 1.75; I19 -1.00 4.71 3.63; C20 1.98 2.03 3.23; H21 2.42 2.76 2.53; C22 2.04 2.67 4.62; H23 1.65 2.02 5.41; H24 3.10 2.88 4.85; H25 1.49 3.62 4.65; C26 2.85 0.77 3.13; H27 3.90 1.07 3.24; H28 2.63 0.01 3.88; H29 2.74 0.29 2.13; Si(s) -1.47 1.14 0.35; Co(s) -1.35 3.38 -0.06; Si(s) 1.01 4.37 0.06"}, "run_times": ["a search for a fragment's poses with the learned potential PET-MAD (149 atoms): 1,379 s on 16 vCPUs (Intel Xeon).", "relaxations with a learned potential, and not DFT (149 atoms): 38 s on one shared H100.", "rev-vdW-DF2 relaxation of a slab, 5 runs (120 to 149 atoms): 55 to 1,934 s each on 16 vCPUs (AMD EPYC, Intel Xeon).", "rev-vdW-DF2 single point on a slab, with a search for lower electronic states, 4 runs (120 to 149 atoms): 70 to 648 s each on 16 vCPUs (AMD EPYC, Intel Xeon).", "r²SCAN+rVV10 single point on a slab, with a search for lower electronic states, 2 runs (120 to 149 atoms): 239 to 266 s each on 16 vCPUs (AMD EPYC).", "optB88-vdW single point on a slab, with a search for lower electronic states, 2 runs (120 to 149 atoms): 33 to 76 s each on 16 vCPUs (AMD EPYC, Intel Xeon).", "RPBE single point on a slab, with a search for lower electronic states, 2 runs (120 to 149 atoms): 49 to 51 s each on 16 vCPUs (AMD EPYC).", "rev-vdW-DF2 force constants of an adsorbate by finite differences in the DFT code, 5 runs (149 atoms): 997 to 3,377 s each on 16 vCPUs (AMD EPYC, Intel Xeon)."]}